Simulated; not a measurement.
{"formula": "GeSi", "space_group": "F-43m", "property": "a dopant's or impurity's charge states, levels and formation energy", "of": {"defect": "Ni on Si's site"}, "series": ["Guests on Si's site in GeSi (F-43m)", "Ni on Si's site in different crystals"], "results": {"r²SCAN": {"method": {"name": "r²SCAN supercell at one k-point, searched from several starting structures in PBEsol, with more supplied afterwards, corrected for its size, and set against HSE06's band edges, with the energies of the states that are stable or nearly so from a larger supercell of 128 atoms at four k-points", "program": "VASP 6.6.1 for the supercells and the alignment of the band edges, and our DFT code for the host's permittivities, gap in HSE06 and competing phases, with our own scripts for the search, the relaxations and the size correction", "known_error": "As it's run here, against 45 measured levels of 3d metals on a site (19 in Si or Ge), this method was 0.21 eV off on average, or 17% of the gap (101% at worst), and mostly too high, where guessing mid-gap is 24% off. Any that it didn't find in the gap (8) count as at its edge. That missed our pass mark, since it often mistook the change from one guest to another. As it's run here, 30 levels of 3d metals were 0.19 eV from measured ones on average, or 22% of their mean depth, and mostly too high. Any that it didn't find in the gap (1) count as at its edge. The tests of the method as it's run here weren't blind: the calculation, and our rules for which values count, were refined after results on those cases had been seen, though nothing was fitted to them. With earlier builds and no larger supercell, a blind test passed our mark on 28 levels of Ti to Cu, nearly all in tetrahedral semiconductors, whose depths were 0.18 eV from measured ones on average (21% of the mean depth), though both in gaps of over 3.5 eV were 0.8 eV too high. Formation energies were checked only for 8 interstitial 3d metals in Si, and were 0.43 eV (16%) from measured ones on average, and mostly too low.", "formation_energies": "They are VASP's, all raised by 0.06 eV, which is our DFT code's difference from it on single points at a charge of 0, each with its own elements. That is because VASP's PAW files here are lighter."}, "values": {"host_band_gap_in_HSE06_eV": 1.09, "stable_charges": [0, -1, -2], "further_charges_may_be_stable": true, "transition_levels": [{"charges": "0/-1", "above_valence_band_eV": 0.57, "below_conduction_band_eV": 0.52}, {"charges": "-1/-2", "above_valence_band_eV": 1.04, "below_conduction_band_eV": 0.05}], "formation_energy_with_fermi_level_at_valence_band_top_eV": {"0": 2.67, "-1": 3.24, "-2": 4.29, "-3": 5.89}, "formation_energy_with_fermi_level_in_mid_gap_eV": 2.67, "growth_for_these_energies": {"favours_the_defect": "most", "chemical_potentials_from_elements_at_0_K_eV": {"Ni": -1.05, "Si": 0.0}, "in_equilibrium_with": ["the phases into which the crystal would decompose, in its place", "elemental Si", "solid NiSi₂ from the Materials Project"]}, "unpaired_electrons": {"0": null, "-1": 1, "-2": null}, "capture_of_a_carrier": {"check_of_the_relaxation_energy": {"method": "r²SCAN in VASP, on its own structures, corrected for each cell's size", "in_the_first_supercell_at_one_k_point_eV": 0.13, "in_128_atoms_with_four_k_points_eV": 0.05, "note": "With those four the defect's level is a partly filled band, which can hide a real Jahn–Teller distortion, so that cell's value may itself be too low."}, "doubt": "In r²SCAN a larger supercell with four k-points makes the relaxation energy 62% lower. With those four the defect's level is a partly filled band, which can hide a real Jahn–Teller distortion, so that cell's value may itself be too low. Neither cell's value is known to be right. This capture's own is the first cell's, so it and the distance, Huang–Rhys factor, barrier and emission that go with it can't be trusted. The zero-phonon line doesn't depend on it.", "charge_before": -1, "captures": "hole", "zero_phonon_line_eV": 0.57, "relaxation_energy_eV": 0.13, "mean_phonon_energy_meV": 28, "huang_rhys_factor": null, "classical_barrier_to_nonradiative_capture_eV": null, "emission_peak_if_radiative_eV": null, "emission_width_at_300_K_eV": null}}, "bader_charges": {"method": "Bader's partition of r²SCAN's density in our DFT code, on VASP's structures and spins, in units of e. They are usually much smaller than formal charges.", "by_the_cell's_charge": {"0": {"guest": -0.17, "atom_that_it_replaces": 0.35, "nearest_neighbours": [{"element": "Ge", "count": 4, "mean_charge": -0.16, "in_the_perfect_crystal": -0.35}]}, "−1": {"guest": -0.17, "atom_that_it_replaces": 0.35, "nearest_neighbours": [{"element": "Ge", "count": 4, "mean_charge": -0.16, "in_the_perfect_crystal": -0.35}]}, "−2": {"guest": -0.28, "atom_that_it_replaces": 0.35, "nearest_neighbours": [{"element": "Ge", "count": 4, "mean_charge": -0.13, "in_the_perfect_crystal": -0.35}]}}}, "second_code": {"method": "Our DFT code repeated the stable states in r²SCAN as single points on VASP's structures and spins, with its own PAW files and its own energies of the elements. It then searched each for a lower electronic state, with the spin free and the atoms held. The structures, the band edges, any change in a larger supercell and any hydrogen-like estimate are taken from the first calculation, so those aren't checked.", "levels_above_valence_band": {"(0/−1)": {"VASP_eV": 0.57, "dft_eV": 0.55, "difference_as_percent_of_the_gap": -1.5}, "(−1/−2)": {"VASP_eV": 1.04, "dft_eV": 1.05, "difference_as_percent_of_the_gap": 0.5}}, "formation_energy_from_the_elements_in_mid_gap": {"VASP_eV": 1.56, "dft_eV": 1.62, "difference_as_percent": 3.9}, "search_by_charge": {"0": "It found no state more than 0.05 eV lower.", "−1": "It found no state more than 0.05 eV lower.", "−2": "It found no state more than 0.05 eV lower."}}, "g0w0": {"method": "Our DFT code ran G₀W₀ from r²SCAN, without spin–orbit coupling, on the host's own cell, with a k-mesh of 4×4×4, and on the defect's closed shells, with the supercell's 54 sites and one k-point. A closed shell's quasiparticle gives the level with the atoms held, and our own code corrects that for the cell's size, taking its charge as a point. VASP's energy of the relaxation that follows is added where an electron leaves, and subtracted where one arrives. A level that takes several electrons at once is the mean of its steps. These levels weren't converged in the cell's size or checked against measurements, and a d or f level can depend strongly on the functional from which G₀W₀ starts.", "host's_gap_eV": 1.18, "levels": {"(0/−1)": {"r²SCAN's_level_as_percent_of_HSE06's_gap": 52, "G₀W₀'s_level_above_its_valence_band_eV": 0.66, "as_percent_of_its_gap": 56, "steps": [{"from_charge": 0, "to_charge": -1, "G₀W₀'s_level_with_the_atoms_held_eV": 0.81, "r²SCAN's_relaxation_energy_eV": 0.15}]}, "(−1/−2)": {"r²SCAN's_level_as_percent_of_HSE06's_gap": 96, "G₀W₀'s_level_above_its_valence_band_eV": 1.2, "as_percent_of_its_gap": 102, "steps": [{"from_charge": -2, "to_charge": -1, "G₀W₀'s_level_with_the_atoms_held_eV": 1.09, "r²SCAN's_relaxation_energy_eV": 0.13, "change_in_a_larger_supercell_eV": -0.02}]}}}}, "HSE06": {"method": {"name": "HSE06 supercell at one k-point, with the atoms relaxed from where r²SCAN left them after a search in PBEsol, and also from where the other hybrid did, and from the structures that were supplied afterwards, and corrected for its size, with r²SCAN's changes of energy in a larger supercell of 128 atoms at four k-points", "program": "Our DFT code, after the semilocal runs in VASP 6.6.1, with our own scripts for the search, the relaxations and the size correction", "known_error": "As it's run here, against 45 measured levels of 3d metals on a site (19 in Si or Ge), this method was 0.18 eV off on average, or 16% of the gap (101% at worst), where guessing mid-gap is 24% off. Any that it didn't find in the gap (7) count as at its edge. That missed our pass mark, since it often mistook the change from one guest to another. As it's run here, 30 levels of 3d metals were 0.18 eV from measured ones on average, or 21% of their mean depth. Any that it didn't find in the gap (5) count as at its edge. The tests of the method as it's run here weren't blind: the calculation, and our rules for which values count, were refined after results on those cases had been seen, though nothing was fitted to them."}, "values": {"host_band_gap_eV": 1.09, "stable_charges": [0, -1, -2], "further_charges_may_be_stable": true, "transition_levels": [{"charges": "0/-1", "above_valence_band_eV": 0.26, "below_conduction_band_eV": 0.83}, {"charges": "-1/-2", "above_valence_band_eV": 0.92, "below_conduction_band_eV": 0.17}], "capture_of_a_carrier": {"charge_before": -2, "captures": "hole", "zero_phonon_line_eV": 0.92, "relaxation_energy_eV": 0.26, "mean_phonon_energy_meV": 24, "huang_rhys_factor": 10.8, "classical_barrier_to_nonradiative_capture_eV": 0.44, "emission_peak_if_radiative_eV": 0.67, "emission_width_at_300_K_eV": 0.28}}}, "DD-RSH-CAM": {"method": {"name": "DD-RSH-CAM supercell at one k-point, with the atoms relaxed from where r²SCAN left them after a search in PBEsol, and also from where the other hybrid did, and from the structures that were supplied afterwards, and corrected for its size, with r²SCAN's changes of energy in a larger supercell of 128 atoms at four k-points", "program": "Our DFT code, after the semilocal runs in VASP 6.6.1, with our own scripts for the search, the relaxations and the size correction", "known_error": "As it's run here, against 42 measured levels of 3d metals on a site (19 in Si or Ge), this method was 0.23 eV off on average, or 19% of the gap (89% at worst), where guessing mid-gap is 24% off. Any that it didn't find in the gap (7) count as at its edge. That missed our pass mark, since it often mistook the change from one guest to another. It gave no value for 3 more. As it's run here, 27 levels of 3d metals were 0.44 eV from measured ones on average, or 51% of their mean depth. We count that as a miss. Any that it didn't find in the gap (7) count as at its edge. It gave no value for 3 more, which may be the harder ones. The tests of the method as it's run here weren't blind: the calculation, and our rules for which values count, were refined after results on those cases had been seen, though nothing was fitted to them."}, "values": {"host_band_gap_eV": 1.01, "stable_charges": [0, -1, -2], "further_charges_may_be_stable": true, "transition_levels": [{"charges": "0/-1", "above_valence_band_eV": 0.28, "below_conduction_band_eV": 0.73}, {"charges": "-1/-2", "above_valence_band_eV": 0.92, "below_conduction_band_eV": 0.09}], "capture_of_a_carrier": {"charge_before": 0, "captures": "electron", "zero_phonon_line_eV": 0.73, "relaxation_energy_eV": 0.08, "mean_phonon_energy_meV": null, "huang_rhys_factor": null, "classical_barrier_to_nonradiative_capture_eV": null, "emission_peak_if_radiative_eV": 0.65, "emission_width_at_300_K_eV": 0.15}}}}, "agreement": "The functionals r²SCAN, HSE06 and DD-RSH-CAM agree that this defect can turn negative (an acceptor level), and that it is stable at a charge of 0, −1 and −2. A level counts here however deep it is, and needn't dope the crystal. Further charges may be stable in each. Of the levels that can be compared, (0/−1) differs most: r²SCAN, HSE06 and DD-RSH-CAM put it 52%, 24% and 28% of the way up their gaps, and differ by 28% of the gap. These results aren't independent: they share the structures that were supplied, the hybrids otherwise start from r²SCAN's structures and spins, or from each other's, and try no other charge, and r²SCAN takes HSE06's band edges. At a charge of 0 their spins differ, with a net moment of 0 μB in r²SCAN, 0 μB in HSE06 and 2 μB in DD-RSH-CAM. At a charge of −1 their spins differ, with a net moment of 1 μB in r²SCAN, 3 μB in HSE06 and 3 μB in DD-RSH-CAM. At a charge of −2 their spins differ, with a net moment of 0 μB in r²SCAN, 2 μB in HSE06 and 2 μB in DD-RSH-CAM.", "formation_energy_from_the_elements_in_mid_gap": {"about": "The guest comes from its element at 0 K, and any atom that it replaces returns to its own, so no compound limits their chemical potentials. The Fermi level is in the middle of HSE06's gap, and each method has its own lowest charge there. The elements have r²SCAN's structures and magnetic orders in each method, but for weak moments and moves worth under 0.05 eV, and any change that r²SCAN found in a larger supercell is added in each, unless the notes on HSE06 say otherwise. Unless it's noted otherwise, the r²SCAN and rev-vdW-DF2 values are VASP's, shifted by our DFT code's difference from it on single points in r²SCAN. The HSE06 value comes from the same code and supercells as its levels, with no dispersion forces. The rev-vdW-DF2 value comes from single points in VASP on r²SCAN's structures and spins, at each charge within 0.5 eV of the lowest in r²SCAN. HSE06's and rev-vdW-DF2's formation energies haven't been checked against measurements. The charge in mid-gap is 0 in r²SCAN, −1 in HSE06, 0 in rev-vdW-DF2. HSE06's value rests on elemental Ni, and a hybrid is poorly suited to a magnetic metal.", "r²SCAN": {"program": "VASP, shifted towards our DFT code", "charge": 0, "energy_eV": 1.62}, "HSE06": {"program": "our DFT code", "charge": -1, "energy_eV": 1.54, "by_charge_with_fermi_level_at_valence_band_top_eV": {"0": 1.82, "−1": 2.08, "−2": 3.01}}, "rev-vdW-DF2": {"program": "VASP, shifted towards our DFT code", "charge": 0, "energy_eV": 1.23}, "agreement": {"on_the_sign": "they agree", "spread_eV": 0.39, "spread_as_percent_of_the_mean_size": 27}}, "explaining_quantities": {"about": "These are for the first supercell, and the charges that came out stable, except those whose energy is only an estimate. Each functional relaxes from the last one's structure, and stops once it's predicted to gain under 8 meV more (16 in r²SCAN, after its first step), so distances may be a few hundredths of an Å off its own minimum, or still the last one's. One k-point can split bonds that should be equal, by as much as 6% for a soft centre in a narrow gap, and so a splitting of that size doesn't show a real distortion. A guest's move off its site may be false too. Orbitals are Kohn–Sham ones at the supercell's one k-point, which misses the band edges, and count from that functional's own valence-band top with no correction for the cell's charge, so they aren't transition levels. The nearest atoms needn't all be bonded.", "host_band_edges_on_r²SCAN's_structure_with_the_mean_potentials_aligned": {"r²SCAN": {"valence_band_top_eV": 0.0, "conduction_band_bottom_eV": 0.78}, "HSE06": {"valence_band_top_eV": -0.21, "conduction_band_bottom_eV": 0.89}}, "host_static_permittivity_in_r²SCAN_principal_values": [13.0, 13.0, 13.0], "r²SCAN": {"moments_and_shares": "within VASP's atomic spheres", "nearest_atoms_of_the_replaced_atom_Å": {"Ge": [2.4, 2.4, 2.41, 2.4]}, "by_charge": {"0": {"is_settled": false, "nearest_atoms_Å": {"Ge": [2.26, 2.26, 2.34, 2.34]}, "guest_off_its_site_Å": 0.18, "largest_move_of_a_host_atom_Å": 0.23, "the_cell's_moment_μB": 0, "highest_filled_orbital": {"eV": -0.33, "percent_on_the_guest": 37}, "lowest_empty_orbital": {"eV": 0.41, "percent_on_the_guest": 39}}, "-1": {"nearest_atoms_Å": {"Ge": [2.26, 2.26, 2.3, 2.3]}, "guest_off_its_site_Å": 0.13, "largest_move_of_a_host_atom_Å": 0.19, "the_cell's_moment_μB": 1, "moment_on_the_guest_μB": 0.49, "highest_filled_orbital": {"eV": 0.12, "percent_on_the_guest": 33}, "lowest_empty_orbital": {"eV": 0.64, "percent_on_the_guest": 52}}, "-2": {"is_settled": false, "nearest_atoms_Å": {"Ge": [2.23, 2.23, 2.25, 2.25]}, "guest_off_its_site_Å": 0.05, "largest_move_of_a_host_atom_Å": 0.24, "the_cell's_moment_μB": 0, "highest_filled_orbital": {"eV": 0.41, "percent_on_the_guest": 52}, "lowest_empty_orbital": {"eV": 0.98, "percent_on_the_guest": 39}}}}, "HSE06": {"moments_and_shares": "Hirshfeld's and Voronoi's, in our DFT code", "nearest_atoms_of_the_replaced_atom_Å": {"Ge": [2.4, 2.4, 2.41, 2.4]}, "by_charge": {"0": {"nearest_atoms_Å": {"Ge": [2.27, 2.27, 2.36, 2.36]}, "guest_off_its_site_Å": 0.21, "largest_move_of_a_host_atom_Å": 0.25, "the_cell's_moment_μB": 0, "highest_filled_orbital": {"eV": -0.46, "percent_on_the_guest": 10}, "lowest_empty_orbital": {"eV": 0.83, "percent_on_the_guest": 28}}, "-1": {"nearest_atoms_Å": {"Ge": [2.34, 2.34, 2.35, 2.36]}, "guest_off_its_site_Å": 0.13, "largest_move_of_a_host_atom_Å": 0.15, "the_cell's_moment_μB": 3, "moment_on_the_guest_μB": 1.39, "highest_filled_orbital": {"eV": 0.21, "percent_on_the_guest": 11}, "lowest_empty_orbital": {"eV": 1.04, "percent_on_the_guest": 34}}, "-2": {"nearest_atoms_Å": {"Ge": [2.28, 2.28, 2.31, 2.31]}, "guest_off_its_site_Å": 0.13, "largest_move_of_a_host_atom_Å": 0.16, "the_cell's_moment_μB": 2, "moment_on_the_guest_μB": 1.16, "highest_filled_orbital": {"eV": 0.37, "percent_on_the_guest": 12}, "lowest_empty_orbital": {"eV": 1.58, "percent_on_the_guest": 25}}}}, "DD-RSH-CAM": {"moments_and_shares": "Hirshfeld's and Voronoi's, in our DFT code", "nearest_atoms_of_the_replaced_atom_Å": {"Ge": [2.4, 2.4, 2.41, 2.4]}, "by_charge": {"0": {"nearest_atoms_Å": {"Ge": [2.39, 2.4, 2.49, 2.49]}, "guest_off_its_site_Å": 0.19, "largest_move_of_a_host_atom_Å": 0.2, "the_cell's_moment_μB": 2, "moment_on_the_guest_μB": 1.82, "highest_filled_orbital": {"eV": -0.2, "percent_on_the_guest": 14}, "lowest_empty_orbital": {"eV": 0.61, "percent_on_the_guest": 10}}, "-1": {"nearest_atoms_Å": {"Ge": [2.4, 2.4, 2.43, 2.45]}, "guest_off_its_site_Å": 0.17, "largest_move_of_a_host_atom_Å": 0.18, "the_cell's_moment_μB": 3, "moment_on_the_guest_μB": 1.94, "highest_filled_orbital": {"eV": 0.14, "percent_on_the_guest": 8}, "lowest_empty_orbital": {"eV": 0.79, "percent_on_the_guest": 12}}, "-2": {"nearest_atoms_Å": {"Ge": [2.38, 2.38, 2.39, 2.39]}, "guest_off_its_site_Å": 0.11, "largest_move_of_a_host_atom_Å": 0.08, "the_cell's_moment_μB": 2, "moment_on_the_guest_μB": 1.8, "highest_filled_orbital": {"eV": 0.29, "percent_on_the_guest": 10}, "lowest_empty_orbital": {"eV": 1.5, "percent_on_the_guest": 0}}}}}, "structure": {"host": {"relaxed_in": "r²SCAN", "relaxed_by": "our DFT code", "cell": {"a": 5.547}, "sites": [["Ge", "4a", 0, 0, 0], ["Si", "4c", 0.25, 0.25, 0.25]], "starting_structure": "a calculated one from the Materials Project"}, "defect_in_r²SCAN": {"supercell_vectors_Å": [[-8.32, 0.0, 8.32], [0.0, 8.32, 8.32], [-8.32, 8.32, 0.0]], "the_16_nearest_atoms_from_the_guest_by_charge_Å": {"0, not settled": [["Ge", -1.43, -0.99, -1.44], ["Ge", 1.42, -1.02, 1.43], ["Ge", 1.3, 1.44, -1.31], ["Ge", -1.31, 1.44, 1.31], ["Si", -2.76, -2.53, -0.02], ["Si", -0.03, -2.53, -2.77], ["Si", 2.77, -2.54, 0.04], ["Si", 0.05, -2.54, 2.78], ["Si", 2.77, 0.12, -2.76], ["Si", -2.76, 0.12, 2.77], ["Si", 2.75, 2.89, 0.01], ["Si", -2.76, 2.89, 0.0], ["Si", 0.0, 2.89, 2.76], ["Si", 0.0, 2.89, -2.76], ["Si", 2.83, 0.2, 2.83], ["Si", -2.85, 0.21, -2.85]], "-1": [["Ge", -1.38, -1.13, -1.39], ["Ge", 1.36, -1.15, 1.38], ["Ge", 1.24, 1.46, -1.28], ["Ge", -1.27, 1.46, 1.26], ["Si", 2.75, -2.62, 0.05], ["Si", -2.77, -2.62, -0.05], ["Si", 0.04, -2.63, 2.76], ["Si", -0.05, -2.62, -2.77], ["Si", 2.71, 0.1, -2.73], ["Si", -2.73, 0.1, 2.72], ["Si", 2.78, 0.1, 2.79], ["Si", -2.8, 0.11, -2.8], ["Si", 2.74, 2.87, -0.01], ["Si", -0.01, 2.87, 2.75], ["Si", -2.76, 2.87, 0.0], ["Si", 0.0, 2.88, -2.76]], "-2, not settled": [["Ge", -1.29, -1.26, -1.32], ["Ge", 1.3, -1.25, 1.32], ["Ge", -1.2, 1.45, 1.24], ["Ge", 1.22, 1.45, -1.22], ["Si", -2.68, 0.07, 2.7], ["Si", 2.69, 0.07, -2.69], ["Si", -2.74, -2.72, -0.05], ["Si", 2.75, -2.71, 0.06], ["Si", -2.73, -0.01, -2.74], ["Si", 0.06, -2.72, 2.76], ["Si", -0.04, -2.73, -2.75], ["Si", 2.75, -0.01, 2.75], ["Si", -2.73, 2.82, 0.02], ["Si", 2.75, 2.83, 0.0], ["Si", 0.01, 2.83, -2.75], ["Si", 0.01, 2.84, 2.76]]}}}, "notes": {"on all the methods": ["Charges from 0 to −4 were calculated, in a supercell of 54 atoms whose images lie 11.8 Å apart. There, at one mean-value k-point, away from Γ, VASP relaxed 38 defect structures with PBEsol, and then, with r²SCAN, the best at each charge that the defect held. A relaxation stops, often at its first step in the second functional, once it is predicted to gain under 4 meV more in the first or 8 meV in the second (16 after its first step), and that gain is counted. One that runs out of steps may have up to 50 meV left. The size correction (after Kumagai and Oba) uses a static permittivity of 13.0. Of the structures in PBEsol, 12 began from random distortions, at charges of 0, −1 and −2. Where PBEsol left other forms near the best there, the lowest few were relaxed in r²SCAN too. That stage found no clearly lower state that is counted. After all that, one more structure was supplied, since other runs of ours suggested a lower state or a further stable charge. At −1 there was one from a separate search of ours for the same defect, in r²SCAN and HSE06, whose moves of the atoms were copied from a wider supercell. At the end the best structure was also tried with the net moment that a hybrid had found in a first pass: 2 μB at 0 and 2 μB at −2. Each was relaxed in r²SCAN in the first supercell and, if it was sound there, in the larger one, which decides. At 0, −1 and −2 it gave no clearly lower state that is counted in r²SCAN.", "Only the nearest neighbours are listed, so longer bonds may be left out.", "Every value leaves out spin–orbit coupling, which in r²SCAN narrows the host's gap by 0.06 eV (7%).", "The host was relaxed with its symmetry kept. On a coarser k-mesh that both codes took, VASP's gap with the supercell's PAW files differs from our DFT code's in HSE06 by +0.009 eV (+0.9%), and in DD-RSH-CAM by +0.058 eV (+5.8%). The conduction-band bottom is set by our DFT code's gap, so depths below it from VASP's cells would change by as much against VASP's own.", "DD-RSH-CAM's share of exact exchange comes from the electronic permittivity in r²SCAN, and wasn't made self-consistent. Fitted to the screening in the random-phase approximation on r²SCAN's bands, its inverse range is 1.22 Å⁻¹.", "The search can still miss a lower structure. In 91 settled defects of a random sample, twelve further random starting structures at each charge that they held lowered the least energy at some Fermi level by over 0.1 eV in 11, in r²SCAN's first supercell. The median of those falls was 0.4 eV (17% of the gap), and the largest 1.9 eV. Counting unstable charges too, 27 of 424 states fell by over 0.1 eV. This record's values include no such further random structures.", "To scale any error here, 0.1 eV is 9.1% of this crystal's gap in HSE06. The tests and other runs of ours that the methods' notes cite mostly used earlier builds of the programs."], "on r²SCAN": ["Aligned by the mean electrostatic potential, HSE06's valence-band top lies 0.21 eV below r²SCAN's, and its conduction-band bottom 0.11 eV above r²SCAN's, whose gap is 0.78 eV with the supercell's settings. Unless it is said below, a deep level stays put while those edges move, so its depth changes by that edge's shift.", "With r²SCAN, VASP also relaxed the states that are stable or nearly so in a larger supercell, of 128 atoms whose images lie 15.7 Å apart, and corrected them likewise. That changed their energies by +0.29 eV at 0, +0.29 eV at −1 and +0.28 eV at −2. In that cell they and the perfect crystal were last relaxed with four k-points in place of one, which by itself changed their energies by up to 0.13 eV. The results include those changes, while the structures and the relaxation that follows a capture are the first cell's. Any other charge takes the change of the nearest one that was repeated. Counting from the valence-band top, the first cell alone gave (0/−1) at 0.57 eV; (−1/−2) at 1.06 eV. A still larger cell might move the formation energy by up to as much again, either way.", "At a charge of −2, it has 4 Ge at 2.24 Å, where Si had 4 Ge at 2.40 Å. At a charge of −1, with one unpaired electron and 65% of the atoms' spin on one Ni, it has 4 Ge at 2.26 to 2.30 Å, where Si had 4 Ge at 2.40 Å. At a charge of 0, it has 4 Ge at 2.26 to 2.34 Å, where Si had 4 Ge at 2.40 Å.", "These energies put the crystal 14 meV per atom above its competing phases of other formulas, which is within the functional's error, so it is taken as level with them, which narrows the chemical potentials' range or fixes them.", "At a charge of −1 the defect can capture a hole from the valence-band top, which frees 0.57 eV. The atoms then move, by 2.3 amu^½ Å in mass-weighted distance, and give 0.13 eV to phonons. By the forces that set off that motion, the phonons' mean energy is 28 meV. Any error in HSE06's gap passes into these energies. This isn't the light of a transition within Ni's own d or f shells, which wasn't calculated. In our tests of an earlier version of this method in GaN, emission peaks were 0.15 to 0.9 eV too low, or 4 to 26% of its gap. In r²SCAN a larger supercell with four k-points makes the relaxation energy 62% lower. With those four the defect's level is a partly filled band, which can hide a real Jahn–Teller distortion, so that cell's value may itself be too low. Neither cell's value is known to be right. This capture's own is the first cell's, so it and the distance, Huang–Rhys factor, barrier and emission that go with it can't be trusted. The zero-phonon line doesn't depend on it.", "Where Ni has a partly filled d or f shell, its levels are less sure, since r²SCAN misplaces such a shell. The spin isn't settled, since in the first supercell, with two unpaired electrons the charge of 0 lies only about 0.14 eV higher than with none; and with two unpaired electrons the charge of −2 lies only about 0.07 eV higher than with none. No run was made at a positive charge, since the search stops where PBEsol shows no level of the defect's own for more holes, so such a state isn't ruled out. That near the conduction-band bottom, and at so high a charge, (−1/−2) may not lie in the gap at all, given the error of the correction for the cell's size.", "With the Fermi level at the valence-band top, the formation energy is 8.05 eV at a charge of −4. By these runs that charge is never stable, and in a larger cell the defect may not keep it.", "At a charge of −3, where it isn't stable, the last carriers may be the band's own, which only so small a cell holds near the defect. The level (−1/−2) lies inside r²SCAN's own conduction band, and would leave the gap if it moved with that edge to HSE06's.", "The chemical potentials rest on energies at 0 K in r²SCAN, by our DFT code, of the elements, the host and any competing phases, each relaxed within its symmetry and searched for lower magnetic states in small cells. Those phases were picked from lists of known and predicted crystals by earlier calculations and learned potentials' estimates, so one may have been missed. Unmeasured cells that seem to be only the host with a little of the guest weren't counted."], "on HSE06": ["Our DFT code then relaxed the perfect cell and ten of the defect's structures in HSE06, on the same lattice. The perfect cell's atoms hardly moved. The valence-band top is the perfect cell's highest level, moved by HSE06's step from its k-point to the true top, and the gap of 1.1 eV is HSE06's by our DFT code.", "At each structure's end our DFT code searched for a lower electronic state, with the net spin free. The atoms were held in that search, so it can miss a state that is lower only once they have moved. For the states that count it found none more than 0.03 eV lower.", "At a charge of 0 the defect was also relaxed from the structure and spin that it has in DD-RSH-CAM, which gave no clearly lower state that it holds tightly. Last, this hybrid relaxed the defect straight from each supplied structure. At −1 that gave the state that counts, whose gain on relaxing is from there.", "With r²SCAN, VASP also relaxed the states that are stable or nearly so in a larger supercell, of 128 atoms whose images lie 15.7 Å apart, and corrected them likewise. That changed their energies by +0.29 eV at 0, +0.29 eV at −1 and +0.28 eV at −2. In that cell they and the perfect crystal were last relaxed with four k-points in place of one, which by itself changed their energies by up to 0.13 eV. HSE06 wasn't run in that cell, and its energies at those charges are given the same changes. Any other charge takes the change of the nearest one that was repeated. But the hybrid's state takes −0.01 eV at −1 and +0.14 eV at −2 instead, which is r²SCAN's change for another of its structures or spins.", "As the Fermi level rises through the gap, the defect's charge goes from 0 to −1, then −2. (0/−1) lies 0.26 eV above the valence-band top and 0.83 eV below the conduction-band bottom. (−1/−2) lies 0.92 eV above the valence-band top and 0.17 eV below the conduction-band bottom. No positive state was found to be stable in the gap.", "Counting from the valence-band top, the study from r²SCAN's energies, in the same gap, has (0/−1) at 0.57 eV; (−1/−2) at 1.04 eV.", "At a charge of −2, with two unpaired electrons and 58% of the atoms' spin on one Ni, it has 4 Ge at 2.28 to 2.31 Å, where Si had 4 Ge at 2.40 Å. At a charge of −1, with three unpaired electrons and 46% of the atoms' spin on one Ni, it has 4 Ge at 2.35 Å, where Si had 4 Ge at 2.40 Å. At a charge of 0, it has 4 Ge at 2.27 to 2.36 Å, where Si had 4 Ge at 2.40 Å.", "The defect's own relaxation in HSE06 gained 0.02 eV at 0, 0.08 eV at −1, 0.04 eV at −2, 0.04 eV at −3 and 0.04 eV at −4.", "At a charge of −2 the defect can capture a hole from the valence-band top, which frees 0.92 eV. The atoms then move, by 3.6 amu^½ Å in mass-weighted distance, and give 0.26 eV to phonons, so the emission peaks at 0.67 eV. By the forces that set off that motion, the phonons' mean energy is 24 meV, and so the Huang–Rhys factor is 11. That makes the band 0.18 eV wide at half its height in the cold, and 0.28 eV at 300 K. The two states' parabolas cross 0.44 eV up, which is the classical barrier to capture without light. Any error in HSE06's gap passes into these energies. Stiff modes rule the phonons' mean energy, so the Huang–Rhys factor is a lower bound. This isn't the light of a transition within Ni's own d or f shells, which wasn't calculated. This hybrid's light, as it's calculated here, wasn't checked against measurement. This capture's relaxation rests on one k-point in the first supercell, and has no usable check on more. ", "Where Ni has a partly filled d or f shell, its levels are less sure, since its starting structures and spins come mostly from semilocal functionals, and a hybrid too can misplace such a shell. No run was made at a positive charge, since the search stops where PBEsol shows no level of the defect's own for more holes, so such a state isn't ruled out. That near the conduction-band bottom, and at so high a charge, (−1/−2) may not lie in the gap at all, given the error of the correction for the cell's size."], "on DD-RSH-CAM": ["Our DFT code then relaxed the perfect cell and ten of the defect's structures in DD-RSH-CAM, on the same lattice. The perfect cell's atoms hardly moved. The valence-band top is the perfect cell's highest level, moved by DD-RSH-CAM's step from its k-point to the true top, and the gap of 1.0 eV is DD-RSH-CAM's by our DFT code. DD-RSH-CAM's share of exact exchange falls from 100% at short range to 8% at long range, which is the inverse of the crystal's electronic permittivity, and is half way between at 0.4 Å.", "At each structure's end our DFT code searched for a lower electronic state, with the net spin free. The atoms were held in that search, so it can miss a state that is lower only once they have moved. At a charge of −2 the state that counts is that search's, with two unpaired electrons, and lies 1.60 eV below the state with no net spin from which the search began, which is part of its gain on relaxing. At a charge of −4 it found a state 0.88 eV lower, with a net moment of 0.0 μB, which isn't counted, since a carrier is in a band or a wide orbital there, which gains too much by exchange with itself in so small a cell.", "At a charge of 0 the defect was also relaxed from the structure and spin that it has in HSE06, which gave no clearly lower state that it holds tightly. Last, this hybrid relaxed the defect straight from each supplied structure. At −1 that gave the state that counts, whose gain on relaxing is from there.", "With r²SCAN, VASP also relaxed the states that are stable or nearly so in a larger supercell, of 128 atoms whose images lie 15.7 Å apart, and corrected them likewise. That changed their energies by +0.29 eV at 0, +0.29 eV at −1 and +0.28 eV at −2. In that cell they and the perfect crystal were last relaxed with four k-points in place of one, which by itself changed their energies by up to 0.13 eV. DD-RSH-CAM wasn't run in that cell, and its energies at those charges are given the same changes. Any other charge takes the change of the nearest one that was repeated. But the hybrid's state takes +0.18 eV at 0, −0.01 eV at −1 and +0.14 eV at −2 instead, which is r²SCAN's change for another of its structures or spins.", "As the Fermi level rises through the gap, the defect's charge goes from 0 to −1, then −2. (0/−1) lies 0.28 eV above the valence-band top and 0.73 eV below the conduction-band bottom. (−1/−2) lies 0.92 eV above the valence-band top and 0.09 eV below the conduction-band bottom. No positive state was found to be stable in the gap.", "Counting from the valence-band top, the study from r²SCAN's energies, in HSE06's gap of 1.1 eV, has (0/−1) at 0.57 eV; (−1/−2) at 1.04 eV. That puts (0/−1) 0.52 eV and (−1/−2) 0.05 eV below HSE06's conduction-band bottom.", "At a charge of −2, with two unpaired electrons and 89% of the atoms' spin on one Ni, it has 4 Ge at 2.38 Å, where Si had 4 Ge at 2.40 Å. At a charge of −1, with three unpaired electrons and 65% of the atoms' spin on one Ni, it has 4 Ge at 2.40 to 2.45 Å, where Si had 4 Ge at 2.40 Å. At a charge of 0, with two unpaired electrons and 90% of the atoms' spin on one Ni, it has 4 Ge at 2.39 to 2.49 Å, where Si had 4 Ge at 2.40 Å.", "The defect's own relaxation in DD-RSH-CAM gained 0.37 eV at 0, 0.29 eV at −1, 1.68 eV at −2, 0.17 eV at −3 and 0.02 eV at −4.", "At a charge of 0 the defect can capture an electron from the conduction-band bottom, which frees 0.73 eV. The atoms then move, by 1.2 amu^½ Å in mass-weighted distance, and give 0.08 eV to phonons, so the emission peaks at 0.65 eV. They relax too little within the cell for the phonons' energy to be told from noise, but by a classical estimate the band is 0.15 eV wide at half its height at 300 K. As it came, that energy is 39 meV, for a Huang–Rhys factor of 2.0, which is only for information. The two states' parabolas cross 1.3 eV up, which is the classical barrier to capture without light. Any error in DD-RSH-CAM's gap passes into these energies. This isn't the light of a transition within Ni's own d or f shells, which wasn't calculated. With so little relaxation the barrier can't be told from noise either. This hybrid's light, as it's calculated here, wasn't checked against measurement. This capture's relaxation rests on one k-point in the first supercell, and has no usable check on more. ", "Where Ni has a partly filled d or f shell, its levels are less sure, since its starting structures and spins come mostly from semilocal functionals, and a hybrid too can misplace such a shell. No run was made at a positive charge, since the search stops where PBEsol shows no level of the defect's own for more holes, so such a state isn't ruled out. That near the conduction-band bottom, and at so high a charge, (−1/−2) may not lie in the gap at all, given the error of the correction for the cell's size."]}, "run_times": ["HSE06 single point, with a search for lower states, in our DFT code (54 atoms): 10 s on one H200.", "HSE06 relaxation, with a search for lower states, in our DFT code, 7 runs (54 atoms): 16 to 50 s each on one H200.", "HSE06 band edges of the host in our DFT code (2 atoms): 5 s on 16 vCPUs (AMD EPYC).", "HSE06 relaxation, with a search for lower states, in our DFT code, 3 runs (54 atoms): 571 to 884 s each on 8 vCPUs (AMD EPYC).", "DD-RSH-CAM single point, with a search for lower states, in our DFT code (54 atoms): 24 s on one H200.", "DD-RSH-CAM relaxation, with a search for lower states, in our DFT code, 7 runs (54 atoms): 18 to 78 s each on one H200.", "DD-RSH-CAM band edges of the host in our DFT code (2 atoms): 8 s on 16 vCPUs (AMD EPYC).", "DD-RSH-CAM relaxation, with a search for lower states, in our DFT code, 3 runs (54 atoms): 2,525 to 3,565 s each on 8 vCPUs (AMD EPYC).", "HSE06 relaxation, with a search for lower states, in our DFT code, 2 runs (54 atoms): 53 to 64 s each on one H100.", "HSE06 single point, with a search for lower states, in our DFT code (54 atoms): 14 s on one H100.", "DD-RSH-CAM relaxation, with a search for lower states, in our DFT code, 2 runs (54 atoms): 72 to 96 s each on one H100.", "DD-RSH-CAM single point, with a search for lower states, in our DFT code (54 atoms): 33 s on one H100.", "HSE06 single point of a reference in our DFT code, 2 runs (1 to 2 atoms): 9 to 94 s each on 8 vCPUs (AMD EPYC).", "r²SCAN single point, with a search for lower states, in our DFT code, 4 runs (54 atoms): 42 to 74 s each on 8 vCPUs (AMD EPYC).", "r²SCAN single point of a reference in our DFT code, 2 runs (1 to 2 atoms): 2 to 4 s each on 8 vCPUs (AMD EPYC).", "G₀W₀ of the host in our DFT code (2 atoms): 15 s on 16 vCPUs (AMD EPYC).", "G₀W₀ of a doped supercell in our DFT code, 2 runs (54 atoms): 60 to 62 s each on 16 vCPUs (AMD EPYC)."]}